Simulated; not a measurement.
{"formula": "BiNpF", "space_group": "C2/m", "property": "band gap", "method": {"name": "HSE06, without phonons or spin–orbit coupling", "program": "dft", "known_error": "In our tests HSE06 left no gap in two magnets that are measured to have one of about 1 eV or more."}, "notes": ["The calculation keeps the crystal's symmetry, so it could miss a gap that needs orbitals or charges to order, or atoms to pair.", "The remaining notes are on the crystal's structure and ground state.", "A partly filled 5f shell has several states in r²SCAN, and a calculation can end in one that is up to 0.1 eV per atom above the lowest, with another gap and another ranking of the magnetic orders. In our tests, r²SCAN's volumes for metals with moments on uranium, plutonium or americium ran from 6% too small to 15% too large.", "The ground state's moments on neptunium are the spins alone, without the orbital moments that spin–orbit coupling brings. The real moments on neptunium, and their order, may be quite different, and in many such metals they vanish.", "DFT can miss strong correlation in the 5f bands of neptunium, so the real states at the Fermi level may be quite different.", "Without a U, r²SCAN can turn an insulating oxide or halide with moments into a metal.", "r²SCAN can give a metal moments that are too large, or that the real one lacks, and can choose the wrong order."], "caution": "The crystal's structure or ground state is in some doubt; see the notes after the results.", "structure": {"cell": {"a": 14.247, "b": 4.189, "c": 5.496, "beta": 112.76}, "sites": [["Bi", "4i", 0.0863, 0, 0.4053], ["Np", "4i", 0.3812, 0, 0.076], ["F", "4i", 0.2119, 0, 0.0737]], "relaxed_in": "r²SCAN", "starting_structure": "a calculated one from the Alexandria database"}, "values": {"band_gap_eV": 0.0}, "ground_state": {"method": "r²SCAN", "program": "dft", "energy_above_hull_meV_per_atom": 169, "band_gap_eV": 0.0, "band_gap_with_spin_orbit_eV": 0.0, "magnetic_order": "antiferromagnetic"}, "notes_on_the_results": {"notes": ["The bands touch, cross or nearly do, so any gap is under 0.05 eV.", "The band edges aren't followed once the gap has closed, so how far the bands overlap or have crossed is unknown.", "The remaining notes are on the crystal's structure and ground state.", "The crystal's relaxation moved far from the starting structure.", "In its magnetic order, a distortion strains the crystal by up to 2.0% and shifts atoms by up to 0.06 Å, which is averaged out in the structure that is given.", "Spin–orbit coupling takes the ground state's density of states at the Fermi level from 0.03 to 0.06 per eV per atom."]}, "run_times": {"this_property": ["HSE06 single point with band energies, 2 runs (12 atoms, 60 k-points, bands at 8 k-points, spin-polarised): 16 to 20 min each on 32 vCPUs (Intel Xeon).", "PBEsol+U single point, 3 runs (12 atoms, 12 k-points, spin-polarised): 23 s to 4.5 min each on 4 vCPUs (Intel Xeon), summing to 6.8 min.", "PBEsol+U search for the lowest filling of the orbitals (12 atoms, 12 k-points, spin-polarised, light settings): 2.3 min on 4 vCPUs (Intel Xeon).", "Together these used 20 vCPU-hours."]}}